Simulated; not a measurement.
{"property": "hyperfine couplings of a paramagnetic defect, as ESR and ENDOR would see them", "host": "3C-SiC", "formula": "SiC", "defect": "Mg on a site of Si", "symbol": "Mg_Si", "charge": 0, "spin_S": "1", "method": "Every coupling is calculated by DFT, and not measured, in the plane-wave PAW program VASP 6.6.1 (a patched build), with the tensors as in Szász, Hornos, Marsman and Gali (Phys. Rev. B 88, 075202). Each is under its method's name: the screened hybrid HSE06; DD-PBE0, an unscreened hybrid with a share of 1/ε∞ = 0.153 of exact exchange (with ε∞ from r²SCAN in our DFT code); the meta-GGA r²SCAN; or the GGA PBEsol. With less exact exchange a trapped carrier tends to spread further. The cell has 216 sites, on r²SCAN's lattice from our DFT code, with the Γ point alone, a cutoff of 405 eV and the PAW files C, Mg_pv and Si_GW. The starting structure and the spin came from an earlier search over sites, shapes and spins, in r²SCAN and HSE06 in our DFT code. Further HSE06 relaxations in that program led to a lower state, which is the one used here. HSE06 relaxed it at that spin, aiming at forces under 0.05 eV/Å. Each method was then made self-consistent at that one structure and spin, from HSE06's orbitals. The contact term includes VASP's perturbative term for the core's polarisation at C, which VASP finds with a GGA's potential in every method. It leaves out the frozen core's polarisation at Mg and Si. The calculation is scalar-relativistic, with no spin–orbit coupling, and so has no g shift and no orbital term. It has no vibrations either. Nuclear spins, moments and abundances are from EasySpin's table, after Stone (IAEA INDC(NDS)-0658 and 0650).", "lab_check": "For nuclei other than transition-metal guests' own, the method passed its check against 73 measured couplings of 45 centres: HSE06's median error in a coupling's size was 7%, with 65 within 30%. DD-PBE0's was 7%, r²SCAN's 10% and PBEsol's 19%. HSE06's median error in 16 measured quadrupole couplings' sizes was 8%, and 58 of 71 centres had the point group of their source's model. Signs weren't checked, and many of the measured values were read from abstracts or from others' tables. Another 8 measured centres have no finished calculation.", "known_error": "In tests in HSE06 on a few centres, the largest coupling of the atom with the most spin changed by up to 7% in a cell twice as large (5 centres, in SiC, AlN, Si₃N₄ and HfO₂), by up to 3% with a higher cutoff and finer grids (9 centres), and by under 1% when relaxed further (10). In the first two of those tests, weaker couplings changed by up to 11% and 6%. All of those were at the Γ point. For five more centres in smaller cells of InGaZnO₄, In₂O₃ and ZnO, three of them at a mean-value point, the higher cutoff and finer grids changed none by over 4%. In narrower gaps the spin reaches further, and the errors are larger: for Se⁺ in Si, in PBEsol, 512 sites on a mesh changed the nearest Si's coupling by about 20%, and a weaker one by over a factor of two. Each PAW file was tested on a few small radicals or free ions, against all-electron X2C in PySCF in the same functional, with the coupling's operator by our own code. Each isotope below has VASP's error in a for the worst test with s-like spin, and for the worst with pure p or d spin, whose a comes from polarisation alone, where there was such a test. Those errors are percentages of the all-electron HSE06 value, and a positive one lies on the side away from zero. With p or d spin, much of r²SCAN's and PBEsol's difference from HSE06 in a is this error in the core's treatment, so b and the atoms' spins compare the functionals more fairly. The field gradients weren't tested in that way. Quadrupole couplings of B, Zn, Ga, Ge and In may be somewhat off. Searching 47 defects again, with three times the random moves, found a state that was over 0.1 eV lower at 5 of their 154 stable charges (3%), all in oxides.", "definitions": "Couplings are for H = S·A·I, with the state's whole spin S, and include the sign of the isotope's magnetic moment. The isotropic part a is the contact term. The axial part b is half of the dipolar principal value of largest size, so an axial tensor has a + 2b along its axis and a − b across it. At g = 2, 28.0 MHz splits a line by 1 mT. Vzz is the electric field gradient's principal value of largest size, and η is |Vxx − Vyy|/|Vzz|. In the methods other than HSE06, b and Vzz are from the principal values whose axes lie nearest to HSE06's. An atom's spin is the net spin, in electrons, of all the space that is nearer to it than to any other atom, so a vacancy's is shared among its neighbours. The parts by angular momentum are those within its PAW sphere, which misses much of a diffuse orbital and can take in some of a neighbour's. Places are in Å from the defect's middle. They and the axes are in the Cartesian frame of the primitive cell below. A small v is a vacancy.", "notes": ["No mesh was run in this host to show the one k-point's error. In most centres in 4H-SiC a mesh moves some shell's coupling by over a tenth in PBEsol, so some here are probably as rough.", "The energy changes little in HSE06 as the spin is shared otherwise among its atoms, so a real centre may share it otherwise, or show an average."], "structure_in_HSE06": {"in_words": "One Mg lies on a 4-fold site of Si, with 4 C at 2.06 to 2.16 Å.", "atoms_as_element_x_y_z_spin": ["Mg 0.00 0.00 0.00 0.10", "C 1.21 -1.21 -1.16 0.12", "C -1.21 1.21 -1.16 0.12", "C -1.24 -1.24 1.27 0.53", "C 1.24 1.24 1.27 0.53"]}, "spin_on_all_atoms_by_element": {"HSE06": {"C": 1.85, "Mg": 0.1, "Si": 0.05}, "DD-PBE0": {"C": 1.83, "Mg": 0.1, "Si": 0.07}, "r²SCAN": {"C": 1.86, "Mg": 0.1, "Si": 0.04}, "PBEsol": {"C": 1.78, "Mg": 0.09, "Si": 0.13}}, "isotopes": {"²⁵Mg": {"I": "5/2", "γ/2π_MHz/T": -2.608, "Q_barn": 0.199, "natural_abundance_percent": 10.0, "tests_on_radicals": {"with s-like spin": {"all_electron_a_in_HSE06_MHz": -177, "VASP's_error_percent": {"HSE06": 0, "r²SCAN": -6, "PBEsol": 0}}, "VASP's_error_in_b_in_HSE06_percent": 1}}, "¹³C": {"I": "1/2", "γ/2π_MHz/T": 10.708, "natural_abundance_percent": 1.07, "tests_on_radicals": {"with s-like spin": {"all_electron_a_in_HSE06_MHz": 288, "VASP's_error_percent": {"HSE06": 1, "r²SCAN": 9, "PBEsol": 5}}, "with pure p spin": {"all_electron_a_in_HSE06_MHz": 83.2, "VASP's_error_percent": {"HSE06": 5, "r²SCAN": 40, "PBEsol": 19}}, "VASP's_error_in_b_in_HSE06_percent": 3}}, "²⁹Si": {"I": "1/2", "γ/2π_MHz/T": -8.465, "natural_abundance_percent": 4.6832, "tests_on_radicals": {"with s-like spin": {"all_electron_a_in_HSE06_MHz": -416, "VASP's_error_percent": {"HSE06": 1, "r²SCAN": -5, "PBEsol": 2}}, "with pure p spin": {"all_electron_a_in_HSE06_MHz": -145, "VASP's_error_percent": {"HSE06": 3, "r²SCAN": -15, "PBEsol": 8}}, "VASP's_error_in_b_in_HSE06_percent": -1}}}, "about_the_shells": "No symmetry was imposed on the runs. The approximate point group has those of the crystal's operations that keep the nearby atoms within 0.07 Å (0.2 Å in a flexible network, if its bonds match), and the main spins and their couplings within 15%, in HSE06 or on a mesh if one was run. Spins and tensors are averaged over it, since the supercell and its k-point often have less symmetry than the defect. Where they split like nuclei by more than that, the group found is too low. A shell is the nuclei of one element that lie about as far from the defect's middle and whose principal values match within about 5% of the largest, by symmetry or by chance. Its values are their mean, and its place, neighbours and axis are those of one of them. Only the defect's own atoms, those with the most spin and the most strongly coupled are given, and none that lies nearly as close to the defect's image in the next cell. The values are for one frozen structure, whose spin can be gathered on fewer atoms than ESR finds. A real centre that hops or tunnels between like distortions shows their average, and one on another of the host's sites may differ.", "approximate_point_group": "C2v", "shells": [{"nucleus": "²⁵Mg", "count": 1, "role": "the defect's own", "place_Å": "0.00 0.00 0.00", "from_the_nearest_atom_with_the_most_spin_Å": 2.16, "neighbours": "4 C at 2.06 to 2.16 Å", "spin_on_each_atom": {"HSE06": 0.104, "DD-PBE0": 0.101, "r²SCAN": 0.1, "PBEsol": 0.092}, "spin_in_its_sphere_in_HSE06": {"s": -0.007, "p": 0.036, "d": 0.014}, "isotropic_a_MHz": {"DD-PBE0": 7.43, "r²SCAN": 5.38}, "axial_b_MHz": {"HSE06": 1.86, "DD-PBE0": 1.73, "r²SCAN": 1.71, "PBEsol": 1.4}, "principal_values_in_HSE06_MHz": [12.4, 6.83, 6.73], "axis_of_b_in_HSE06": "0.71 -0.71 0.00", "quadrupole_coupling_eQVzz/h_MHz": {"HSE06": -17.9, "DD-PBE0": -16.8, "r²SCAN": -16.3}, "η_in_HSE06": 0.29}, {"nucleus": "¹³C", "count": 2, "role": "the one with the most spin in HSE06", "place_Å": "1.24 1.24 1.27", "neighbours": "3 Si at 1.86 Å and 1 Mg at 2.16 Å", "spin_on_each_atom": {"HSE06": 0.53, "DD-PBE0": 0.491, "r²SCAN": 0.49, "PBEsol": 0.396}, "spin_in_its_sphere_in_HSE06": {"s": 0.016, "p": 0.285}, "isotropic_a_MHz": {"DD-PBE0": 18.8, "r²SCAN": 37.9}, "core's_part_of_a_in_HSE06_MHz": -29.3, "axial_b_MHz": {"HSE06": 24.9, "DD-PBE0": 23.2, "r²SCAN": 23.7, "PBEsol": 18.1}, "principal_values_in_HSE06_MHz": [72.4, -2.98, -1.7], "axis_of_b_in_HSE06": "0.57 0.57 0.59"}, {"nucleus": "¹³C", "count": 2, "place_Å": "-1.21 1.21 -1.16", "from_the_nearest_atom_with_the_most_spin_Å": 3.44, "neighbours": "3 Si at 1.82 to 1.84 Å and 1 Mg at 2.06 Å", "spin_on_each_atom": {"HSE06": 0.122, "DD-PBE0": 0.125, "r²SCAN": 0.124, "PBEsol": 0.123}, "spin_in_its_sphere_in_HSE06": {"s": 0.004, "p": 0.07}, "isotropic_a_MHz": {"DD-PBE0": 5.85, "r²SCAN": 9.09}, "core's_part_of_a_in_HSE06_MHz": -7.1, "axial_b_MHz": {"HSE06": 5.76, "DD-PBE0": 5.83, "r²SCAN": 5.79, "PBEsol": 5.31}, "principal_values_in_HSE06_MHz": [18.7, 2.05, 0.74], "axis_of_b_in_HSE06": "0.46 -0.46 0.76"}, {"nucleus": "²⁹Si", "count": 4, "place_Å": "-0.02 2.21 2.22", "from_the_nearest_atom_with_the_most_spin_Å": 1.86, "neighbours": "4 C at 1.86 to 1.89 Å", "spin_on_each_atom": {"HSE06": 0.003, "DD-PBE0": 0.004, "r²SCAN": 0.001, "PBEsol": 0.008}, "spin_in_its_sphere_in_HSE06": {"s": -0.003, "p": -0.006, "d": 0.009}, "isotropic_a_MHz": {"DD-PBE0": 12.2, "r²SCAN": 12.5}, "axial_b_MHz": {"HSE06": -0.4, "DD-PBE0": -0.41, "r²SCAN": -0.41, "PBEsol": -0.4}, "principal_values_in_HSE06_MHz": [14.7, 14.0, 13.1]}, {"nucleus": "²⁹Si", "count": 2, "place_Å": "2.21 2.21 0.00", "from_the_nearest_atom_with_the_most_spin_Å": 1.86, "neighbours": "4 C at 1.86 to 1.89 Å", "spin_on_each_atom": {"HSE06": 0.003, "DD-PBE0": 0.005, "r²SCAN": 0.002, "PBEsol": 0.009}, "spin_in_its_sphere_in_HSE06": {"s": -0.003, "p": -0.006, "d": 0.009}, "isotropic_a_MHz": {"DD-PBE0": 11.6, "r²SCAN": 11.9}, "axial_b_MHz": {"HSE06": 0.36, "DD-PBE0": 0.33, "r²SCAN": 0.4, "PBEsol": 0.21}, "principal_values_in_HSE06_MHz": [12.5]}, {"nucleus": "¹³C", "count": 6, "place_Å": "3.29 1.09 3.31", "from_the_nearest_atom_with_the_most_spin_Å": 2.89, "neighbours": "4 Si at 1.88 to 1.89 Å", "spin_on_each_atom": {"HSE06": 0.053, "DD-PBE0": 0.053, "r²SCAN": 0.054, "PBEsol": 0.054}, "spin_in_its_sphere_in_HSE06": {"s": 0.003, "p": 0.032}, "isotropic_a_MHz": {"DD-PBE0": 5.37, "r²SCAN": 7.37}, "core's_part_of_a_in_HSE06_MHz": -3.19, "axial_b_MHz": {"HSE06": 2.99, "DD-PBE0": 3.02, "r²SCAN": 3.1, "PBEsol": 2.92}, "principal_values_in_HSE06_MHz": [12.1, 3.14, 3.03], "axis_of_b_in_HSE06": "0.68 0.29 0.67"}, {"nucleus": "²⁹Si", "count": 2, "place_Å": "-2.20 2.20 0.00", "from_the_nearest_atom_with_the_most_spin_Å": 3.79, "neighbours": "4 C at 1.82 to 1.90 Å", "spin_on_each_atom": {"HSE06": -0.003, "DD-PBE0": -0.002, "r²SCAN": -0.002, "PBEsol": 0.0}, "spin_in_its_sphere_in_HSE06": {"s": -0.001, "p": -0.002, "d": 0.001}, "isotropic_a_MHz": {"DD-PBE0": 3.67, "r²SCAN": 3.94}, "axial_b_MHz": {"HSE06": -0.15, "DD-PBE0": -0.14, "r²SCAN": -0.15, "PBEsol": -0.12}, "principal_values_in_HSE06_MHz": [4.07, 3.86, 3.51], "axis_of_b_in_HSE06": "-0.69 0.69 -0.23"}, {"nucleus": "²⁹Si", "count": 4, "place_Å": "-0.02 2.19 -2.16", "from_the_nearest_atom_with_the_most_spin_Å": 3.77, "neighbours": "4 C at 1.84 to 1.90 Å", "spin_on_each_atom": {"HSE06": 0.003, "DD-PBE0": 0.004, "r²SCAN": 0.004, "PBEsol": 0.006}, "spin_in_its_sphere_in_HSE06": {"s": -0.001, "p": 0.001, "d": 0.003}, "isotropic_a_MHz": {"HSE06": 3.0, "DD-PBE0": 2.88, "r²SCAN": 3.08}, "axial_b_MHz": {"HSE06": -0.51, "DD-PBE0": -0.55, "r²SCAN": -0.54, "PBEsol": -0.61}, "principal_values_in_HSE06_MHz": [3.57, 3.45, 1.99], "axis_of_b_in_HSE06": "-0.47 -0.59 0.65"}], "zero_field_splitting": {"about": "It's for H = D(Sz² − S(S+1)/3) + E(Sx² − Sy²), and has only the electrons' magnetic dipole interaction, in one spin-polarised determinant. That leaves out spin–orbit coupling, which matters beside heavier atoms, or where two spins share one atom or a diatomic. It isn't corrected for spin contamination, which can change it by tens of per cent. A D or an E under about 150 MHz can be wholly the supercell's, and where E is near D/3, D's sign means little. Unless symmetry makes it zero, a small E beside a large D is rough, and is given only as a bound. It missed its check against 8 measured centres in diamond, SiC and h-BN: HSE06's median error in D's size was 42%, with 6 too large, and PBEsol's was 23%.", "D_MHz": {"HSE06": -1769, "DD-PBE0": -1519, "r²SCAN": -1613, "PBEsol": 1165}, "size_of_E_MHz": {"HSE06": 522, "DD-PBE0": 478, "r²SCAN": 524, "PBEsol": 341}, "axis_in_HSE06": "0.71 0.71 0.00"}, "agreement_between_methods": {"about": "Each is against HSE06. The overlap is 1 − Σ|s − s′|/Σ(|s| + |s′|) over all atoms, and is 1 where their spins are the same. The counts and the mean are over the shells above that have a principal value of 5 MHz or more in HSE06, and the mean is of the changes' sizes, in the principal value whose axis lies nearest to that of HSE06's largest.", "DD-PBE0": {"overlap_of_the_atoms'_spins": 0.96, "shells_with_the_same_sign_of_a": "6 of 6", "same_strongest_shell": true, "mean_change_in_the_largest_principal_value_percent": 10}, "r²SCAN": {"overlap_of_the_atoms'_spins": 0.95, "shells_with_the_same_sign_of_a": "6 of 6", "same_strongest_shell": true, "mean_change_in_the_largest_principal_value_percent": 15}, "PBEsol": {"overlap_of_the_atoms'_spins": 0.86, "shells_with_the_same_sign_of_a": "6 of 6", "same_strongest_shell": true, "mean_change_in_the_largest_principal_value_percent": 33}}, "host_crystal": {"space_group": "F-43m", "primitive_cell_Å": ["2.1783 -2.1783 0.0000", "-2.1783 0.0000 -2.1783", "2.1783 2.1783 0.0000"], "supercell_matrix": [[-3, 0, 3], [-3, 0, -3], [-3, -6, -3]], "nearest_image_Å": 13.1}, "run_times": ["a rough start in PBEsol or PBEsol+U, an HSE06 relaxation, and the couplings in HSE06 and then in the three other methods, in VASP (216 atoms): 4,375 s on 16 vCPUs (Intel Xeon)."]}